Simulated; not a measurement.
{"title": "Dissociative adsorption, on bare amorphous InGaZnO₄: H₂S dissociates at a bond to H", "sort": "dissociative adsorption", "process": "Steps of this sort occur in chemical vapour and atomic layer deposition. These molecules and this surface are one of many combinations that were calculated for comparison, and need not be a working process.", "equation": "H₂S → SH* + H*", "notation": "A star marks what is bound to the surface.", "surface": "bare amorphous InGaZnO₄", "molecules": ["H₂S, hydrogen sulfide"], "series": [{"series": "on several surfaces: H₂S dissociates at a bond to H", "what_changes": "the surface", "here": "bare amorphous InGaZnO₄"}, {"series": "on bare amorphous InGaZnO₄: HY dissociates at a bond to H", "what_changes": "the molecule HY", "here": "H₂S"}], "method": {"slab": "The slab was cut from a glass that the learned potential PET-MAD-S 1.6 quenched from the melt, and that r²SCAN+rVV10 relaxed to zero stress. Its lower part is held, and carries three split water molecules. That potential placed the water, and annealed the slab, and r²SCAN+rVV10 then chose among several forms. This is one patch of 1.2 nm² of one glass, whose sites differ from each other and from other patches'. For this record DFT relaxed all but the 49 held atoms of the slab's 93 (Ga₁₂In₁₂Zn₁₂H₆O₅₁), in a periodic cell of 10.83 by 10.76 Å at 88° (1.16 nm²) that is 27.5 Å high. Any DFT that went into making the slab beforehand, as for its lattice constants, was done in our DFT code, another plane-wave PAW code.", "dft": "Plane-wave PAW DFT in VASP 6.6.1, with a cutoff of 500 eV, the Γ point alone, Gaussian smearing of 0.01 eV and a dipole correction. Each gas is one molecule in a box, at the same cutoff. The PAW datasets are VASP's Ga_d, H_GW, In_d, O_GW_new, S_h and Zn_GW, whose projectors are applied in real space on slabs. Structures were converged on r²SCAN+rVV10's own forces, to 0.03 eV/Å unless a doubt says otherwise, by our optimiser, in which a learned potential only chooses the next point. Each energy is then a single point from a fresh start, with its total moment held at a whole number. Where a closed shell on a slab had orbitals that polarise easily, or a narrow gap, a start with opposed moments was tried too, and a triplet if that won, if the gap was narrow or, in r²SCAN+rVV10, if one atom had filled and empty levels close together. A molecule with a small gap was tried at other total moments. Other methods began from r²SCAN+rVV10's moments, and on a slab kept an open shell's total. The lowest state is given, and that search can miss a lower one. The values in HSE06-D3(BJ), rev-vdW-DF2 and RPBE are such single points on r²SCAN+rVV10's structures, and not those methods' own minima or saddles. RPBE has no dispersion term, so can put a state that dispersion binds, as it does a large adsorbed molecule, far too high. Short launches in RPBE start each run, seed its spins, and print the charges of r²SCAN+rVV10's orbitals, which they then hold still. Their energies and forces, of which VASP can warn, aren't used.", "search": "Paths were searched with the potential PET-MAD (PET-MAD-S 1.6, learned from r²SCAN without spin), with D3(BJ) added. From 8 choices of reacting atoms it relaxed 200 poses with the bonds half made, tried to climb from 34 of them to saddles, and drove the bonds from 20 other starts, and found 15 paths, repeats included. The choices were of these sorts: with the molecule's H brought to an O atom bonded to two Ga, and its S to a Zn atom bonded to three O; with the molecule's H brought to an O atom bonded to one Ga and one In, and its S to an In atom bonded to four O, across the bond between those; with the molecule's H brought to an O atom bonded to one Ga and one In, and its S to a Ga atom bonded to four O; with the molecule's H brought to an O atom bonded to two Ga, and its S to a Ga atom bonded to four O, across the bond between those; with the molecule's H brought to an O atom bonded to two Ga and one Zn, and its S to a Zn atom bonded to three O, across the bond between those; with the molecule's H brought to an O atom bonded to three Zn, and its S to a Zn atom bonded to three O, across the bond between those; with the molecule's H brought to an O atom bonded to one Ga and one In, and its S to a Ga atom bonded to four O, across the bond between those; with the molecule's H brought to an O atom bonded to one Ga, one In and one Zn, and its S to a Zn atom bonded to three O, across the bond between those. A second learned potential made 168 further searches for saddles and relaxed 200 poses of the adsorbed gas. One of the lowest paths was then tried in DFT. A lower path, or another reaction altogether, may exist. Any barrier between the gas and the path's start wasn't searched for in DFT.", "zero_point_terms": "They are harmonic, from the vibrations of 10 atoms at and around the reacting bonds, with all the others held. Each is for r²SCAN+rVV10's own states, and needn't suit a method whose value is between others. DFT's are from central differences of 0.03 Å, which soften the turning of an X–H, so that a free H₂'s or HF's reads up to about 200i cm⁻¹. "}, "known_errors": ["This sort of step missed our check against measurements. Against 2 measured activation energies of water's and methanol's sticking on Si(001), with zero-point terms added, r²SCAN+rVV10 was off by 0.45 eV on average (123% of their mean size), and too low in each. On the same structures the error was 0.27 eV (74%) in HSE06-D3(BJ), 0.33 eV (92%) in rev-vdW-DF2, 0.15 eV (40%) in RPBE. An apparent activation energy of sticking is only a rough measure of the saddle's energy from the gas. No precursor was checked. These checks, and any counts of repeated searches, are from calculations in our DFT code, another code. On our DFT code's structures for 81 cases, VASP's barriers and energies differed from that code's by a mean 0.016 eV in r²SCAN+rVV10 (1.4% of their mean size), by 0.009 eV or less in HSE06-D3(BJ) and RPBE (under 1%), and by 0.031 eV in rev-vdW-DF2 (3%). In the 38 quickest of 64 cases that were repeated whole, r²SCAN+rVV10's values differed by a median 0.013 eV (1%). But three of those searches ended with another path or site, and had values up to fourfold, or 1.5 eV, apart.", "In 97 random steps of this kind, searched with one potential, a second search with twice the tries found a path more than 0.1 eV lower, or one with no barrier, in 16, where barriers averaged 0.9 eV. Three slower ones hadn't ended, and neither search can find a mechanism that wasn't among its routes.", "In our DFT code, a finer k-mesh moved barriers and reaction energies by under 0.01 eV on average (under 1%), and by 0.17 eV at most.", "Energies are electronic ones, extrapolated to no smearing, with no zero-point, thermal or entropy terms and no spin–orbit coupling. They hold for this slab and coverage, and the slab's size wasn't varied for this case."], "reacting_bonds": {"site_and_mechanism": "with the molecule's H brought to an O atom bonded to two Ga, and its S to a Zn atom bonded to three O", "bonds_to_form": ["H95–O66", "S94–Zn62"], "bonds_to_break": ["H95–S94"]}, "outcome": "No barrier was found along this path. DFT followed it downhill to the reacted state. It starts 0.36 eV below the reactants apart, with the gas's nearest atom 2.5 Å from one of the surface's. The gas can also stay whole, as the adsorbed complex, and the barrier from that is unknown.", "values": [{"quantity": "barrier from the path's start to its end", "definition": "No saddle was found, in r²SCAN+rVV10. The other methods didn't test that.", "eV": {"r²SCAN+rVV10": 0.0}}, {"quantity": "adsorption energy", "definition": "The energy of the adsorbed complex less that of the reactants apart. It's negative where the gas binds, before it reacts. Only places near the reacting sites were searched.", "eV": {"r²SCAN+rVV10": -1.12, "HSE06-D3(BJ)": -1.1, "rev-vdW-DF2": -0.99, "RPBE": -0.48}, "agreement": "The slab's 3 methods with dispersion agree on the sign, and span 0.13 eV, or 12% of r²SCAN+rVV10's value. RPBE, without dispersion, has the same sign as r²SCAN+rVV10.", "zero_point_term_to_add_eV": {"r²SCAN+rVV10": 0.07}}, {"quantity": "reaction energy", "definition": "The energy of the path's end less that of the reactants apart. It's negative where the step releases energy. The product is the minimum in which this path ends, and may not be the lowest.", "eV": {"r²SCAN+rVV10": -2.08, "HSE06-D3(BJ)": -2.14, "rev-vdW-DF2": -1.83, "RPBE": -1.43}, "agreement": "The slab's 3 methods with dispersion agree on the sign, and span 0.31 eV, or 15% of r²SCAN+rVV10's value. RPBE, without dispersion, has the same sign as r²SCAN+rVV10.", "zero_point_term_to_add_eV": {"r²SCAN+rVV10": 0.13}}, {"quantity": "reaction energy to the lowest product found", "definition": "The same equation's energy, to the lowest product of a separate search over sites and conformers, which a learned potential proposed and DFT relaxed. No path to that product was calculated. This case's series take this value. Its route or site, before it relaxed: with the molecule's H brought to an O atom bonded to one Ga, one In and one Zn, and its S to a Zn atom bonded to three O, across the bond between those. In it Zn62 is bonded to O71, O74, O80 and S94; O74 is bonded to H95, Ga70, Zn62 and In64; S94 is bonded to H96, Zn62 and Zn73; H95 is bonded to O74.", "eV": {"r²SCAN+rVV10": -2.31, "HSE06-D3(BJ)": -2.35, "rev-vdW-DF2": -2.1, "RPBE": -1.58}, "agreement": "The slab's 3 methods with dispersion agree on the sign, and span 0.25 eV, or 11% of r²SCAN+rVV10's value. RPBE, without dispersion, has the same sign as r²SCAN+rVV10."}], "notes": ["HSE06-D3(BJ)'s exact exchange is on VASP's coarser grid (PRECFOCK = Fast). "], "states": {"about": "All of these are r²SCAN+rVV10's, unless a key names another method. An atom's number is its place in the cell, and a bonded neighbour is any atom within about 1.3 times the sum of the covalent radii, which at a saddle can be a mere contact. Energies count from the surface before the step, with any arriving gas far away. Stiff vibrations are the harmonic ones above 1300 cm⁻¹, of the atoms around the reacting bonds alone. A slab's gap and edges are those of the whole thin slab at its k-points, surface states and underside included, so they aren't the material's own. Where a molecule has no bound empty level, its LUMO is a state of its box. The dipole is the whole cell's, and is positive where its positive end is on top. Bader's charges are from VASP's smooth valence density, in basins that critic2 found, and in tests lay up to 0.23 e from those of our DFT code (about 6% of Si's, and 10% of H's). ", "in_order": [{"state": "the surface before the step", "is": "a minimum", "bonded_neighbours_Å": {"Zn62": "O74 1.87, O71 1.90, O80 1.94", "O66": "Ga81 1.82, Ga83 1.83"}, "bader_charges_e": {"Zn62": 1.25, "O66": -1.18}, "gap_eV": {"r²SCAN+rVV10": 1.92, "HSE06-D3(BJ)": 2.99}, "band_edges_from_the_vacuum_eV": {"r²SCAN+rVV10": {"highest_filled": -7.24, "lowest_empty": -5.32}, "HSE06-D3(BJ)": {"highest_filled": -8.02, "lowest_empty": -5.03}}, "dipole_e_Å": -1.21}, {"state": "the arriving gas", "is": "a molecule of H₂S", "lengths_Å": {"H95–S94": 1.34}, "stiff_vibrations_per_cm": [2692, 2705], "bonded_neighbours_Å": {"S94": "H95 1.34, H96 1.34", "H95": "S94 1.34"}, "bader_charges_e": {"S94": 0.12, "H95": -0.06}, "homo_lumo_gap_eV": {"r²SCAN+rVV10": 6.15, "HSE06-D3(BJ)": 6.45}}, {"state": "the adsorbed complex", "is": "a minimum off the path, the lowest that was found with the gas whole, which may lie at another site", "energy_eV": -1.12, "lengths_Å": {"H95–S94": 1.34, "S94–Zn62": 2.42, "H96–O82": 1.93}, "stiff_vibrations_per_cm": [2117, 2676], "bonded_neighbours_Å": {"Zn62": "O74 1.91, O71 1.95, O80 2.03, S94 2.42", "O82": "Ga84 1.81, In63 2.03", "S94": "H95 1.34, H96 1.39, Zn62 2.42", "H95": "S94 1.34", "H96": "S94 1.39"}, "bader_charges_e": {"Zn62": 1.23, "O82": -1.19, "S94": -0.05, "H95": -0.01, "H96": 0.2, "sum over the atoms from the gas": 0.14}, "gap_eV": {"r²SCAN+rVV10": 2.02, "HSE06-D3(BJ)": 3.14}, "dipole_e_Å": -0.83}, {"state": "the path's start", "is": "no minimum, but the point from which DFT's free relaxation began, as the potential's search placed it", "energy_eV": -0.36, "lengths_Å": {"H95–O66": 2.48, "S94–Zn62": 3.93, "H95–S94": 1.34}}, {"state": "the path's end", "is": "a minimum", "energy_eV": -2.08, "lengths_Å": {"H95–O66": 0.96, "S94–Zn62": 2.33, "H95–S94": 3.31}, "stiff_vibrations_per_cm": [2662, 3790], "bonded_neighbours_Å": {"Zn62": "O74 1.90, O71 2.01, O80 2.07, S94 2.33", "O66": "H95 0.96, Ga81 1.95, Ga83 1.97", "S94": "H96 1.34, Zn62 2.33, Zn73 2.41", "H95": "O66 0.96"}, "bader_charges_e": {"Zn62": 1.2, "O66": -1.31, "S94": -0.42, "H95": 0.68, "sum over the atoms from the gas": 0.22}, "gap_eV": {"r²SCAN+rVV10": 1.82, "HSE06-D3(BJ)": 2.95}, "dipole_e_Å": -0.78, "other_bonds_since_the_reactants": "Zn73–S94 formed"}]}, "structures": {"about": "Positions in Å of the reacting groups and the atoms that hold them, with the vacuum along +z. The slab is periodic in its plane, so two bonded atoms may be printed a cell apart. The minima and saddles are r²SCAN+rVV10's.", "the path's start": "Zn62 9.00 0.11 15.55; O66 7.05 -2.92 17.03; O71 7.13 -0.12 15.28; Zn73 11.32 -2.69 15.87; O74 9.39 1.94 15.41; O80 10.35 -1.15 14.90; Ga81 8.26 -3.95 16.11; Ga83 6.69 -1.88 15.56; S94 8.93 -1.15 19.28; H95 7.80 -1.85 19.13; H96 8.40 -0.31 20.17", "the path's end": "Zn62 9.14 0.12 15.90; O66 7.10 -2.89 16.98; O71 7.23 -0.05 15.29; Zn73 11.20 -2.28 16.35; O74 9.41 1.94 15.40; O80 10.37 -1.14 14.81; Ga81 8.40 -3.98 16.02; Ga83 6.71 -1.75 15.42; S94 9.94 -0.88 17.85; H95 7.14 -2.63 17.90; H96 10.78 0.13 18.11"}, "run_times": ["search for the step's paths with the learned potential PET-MAD and D3(BJ) (96 atoms): 3,547 s on 16 vCPUs (AMD EPYC).", "first guesses at the step's saddles with the learned potential PET-MAD and D3(BJ) (96 atoms): 298 s on 16 vCPUs (AMD EPYC).", "searches for saddles and their ends with a learned potential, and not DFT, 3 runs (96 atoms): 11 to 42 s each on one shared H100.", "turning groups about their bonds, with no energies: 3 s on 4 vCPUs (AMD EPYC).", "relaxations with a learned potential, and not DFT, 2 runs (96 atoms): 17 to 44 s each on one shared H100.", "checks of the proposed structures with the learned potential PET-MAD and D3(BJ), 2 runs (96 atoms): 28 to 237 s each on 8 vCPUs (AMD EPYC).", "r²SCAN+rVV10 relaxation in VASP, with the learned potential PET-MAD choosing the steps, 9 runs (93 to 96 atoms): 1,022 to 11,918 s each on 32 vCPUs (AMD EPYC, Intel Xeon).", "r²SCAN+rVV10 single point in VASP, after a rough start in RPBE, 11 runs (93 to 96 atoms): 566 to 2,348 s each on 32 vCPUs (AMD EPYC, Intel Xeon).", "r²SCAN+rVV10 relaxation of a molecule in VASP, with the learned potential PET-MAD choosing the steps (3 atoms): 68 s on 8 vCPUs (AMD EPYC).", "r²SCAN+rVV10 single point of a molecule in VASP, after a rough start in RPBE (3 atoms): 72 s on 8 vCPUs (AMD EPYC).", "r²SCAN+rVV10 search for saddles and their ends in VASP, with the learned potential PET-MAD choosing the steps (96 atoms): 3,690 s on 32 vCPUs (AMD EPYC).", "search for the lowest product with the learned potential PET-MAD and D3(BJ) (96 atoms): 320 s on 16 vCPUs (AMD EPYC).", "rev-vdW-DF2 single point in VASP, after a rough start in RPBE, 4 runs (93 to 96 atoms): 1,011 to 1,458 s each on 16 vCPUs (AMD EPYC).", "RPBE single point in VASP, after a rough start in RPBE, 4 runs (93 to 96 atoms): 479 to 1,570 s each on 16 vCPUs (AMD EPYC, Intel Xeon).", "HSE06-D3(BJ) single point in VASP, after a rough start in RPBE, 4 runs (93 to 96 atoms): 1,011 to 1,569 s each on 32 vCPUs (AMD EPYC, Intel Xeon).", "rev-vdW-DF2 single point of a molecule in VASP, after a rough start in RPBE (3 atoms): 44 s on 8 vCPUs (Intel Xeon).", "RPBE single point of a molecule in VASP, after a rough start in RPBE (3 atoms): 30 s on 8 vCPUs (Intel Xeon).", "HSE06-D3(BJ) single point of a molecule in VASP, after a rough start in RPBE (3 atoms): 36 s on 8 vCPUs (Intel Xeon).", "r²SCAN+rVV10 force constants by finite differences in VASP, 3 runs (93 to 96 atoms): 4,819 to 11,814 s each on 32 vCPUs (AMD EPYC).", "r²SCAN+rVV10 force constants by finite differences in VASP (3 atoms): 723 s on 8 vCPUs (Intel Xeon)."]}